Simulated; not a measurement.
{"formula": "HgZnS2", "space_group": "P-4m2", "property": "relaxed structure and formation energy", "method": {"name": "r²SCAN", "program": "dft", "known_error": "On compounds other than oxides and halides in our tests, it missed measured formation enthalpies by 0.06 eV per atom and volumes by 1.6% on average. Its competing phases and elements may have used one too. Put on one zero, their energies agreed within 0.13 meV per atom in nine of ten, but about one magnetic run in fifty ended in another state."}, "notes": ["A learned potential took the relaxation's first steps, and DFT finished it. No distortion of lower symmetry was looked for, except any that an order of spins or orbitals brings, so the crystal may be unstable against one.", "The values with spin–orbit coupling rest on a further run, with no atom moved. All the others leave it out.", "The hull is built from a list of measured and predicted phases of these elements, in the same method. Most of those were relaxed by a learned potential and then loosely by DFT, which in a few left the potential's cell as it was.", "The formation energy is relative to solid Hg, hcp Zn and orthorhombic S₈."], "caution": "Some of these results are doubtful; see the notes after them.", "values": {"formation_energy_eV_per_atom": -0.577, "energy_above_hull_meV_per_atom": 34, "cohesive_energy_eV_per_atom": 2.54, "band_gap_eV": 0.91, "gap_is_direct": true, "least_direct_gap_eV": 0.91, "density_g_per_cm3": 6.07, "volume_Å3_per_atom": 22.56, "magnetic_order": "none", "formation_energy_with_spin_orbit_eV_per_atom": -0.586, "band_gap_with_spin_orbit_eV": 0.89, "least_direct_gap_with_spin_orbit_eV": 0.89, "dimensions_of_bonding": 3, "is_polar": false, "nearest_neighbours_Å": {"Zn–S": 2.35, "Hg–S": 2.55}, "neighbours": {"Hg": "4 S at 2.55 Å [HgS₄ tetrahedron, angles 102 to 113°]", "Zn": "4 S at 2.35 Å [ZnS₄ tetrahedron, angles 107 to 115°]", "S": "2 Zn at 2.35 Å and 2 Hg at 2.55 Å"}, "shortest_distances_of_other_pairs_Å": {"Hg–Hg": 3.96, "Zn–Zn": 3.96}, "lowest_mixture_of_other_formulas": [{"formula": "HgS", "space_group": "P3_221", "share_of_atoms": 0.5, "formation_energy_eV_per_atom": -0.24, "structure_is_from": "the Materials Project"}, {"formula": "ZnS", "space_group": "F-43m", "share_of_atoms": 0.5, "formation_energy_eV_per_atom": -0.982, "structure_is_from": "the Materials Project"}], "energy_above_that_mixture_meV_per_atom": 34}, "structure": {"cell": {"a": 3.963, "c": 5.744}, "sites": [["Hg", "1a", 0, 0, 0], ["Zn", "1c", 0.5, 0.5, 0.5], ["S", "2g", 0, 0.5, 0.28]], "relaxed_in": "r²SCAN", "before_relaxation": {"source": "a calculated one from the Open Quantum Materials Database", "space_group": "P-4m2", "cell": {"a": 4.02, "c": 5.741}, "sites": [["Hg", "1a", 0, 0, 0], ["Zn", "1c", 0.5, 0.5, 0.5], ["S", "2g", 0, 0.5, 0.2799]]}}, "notes_on_the_results": {"notes": ["Through its 4 S, Hg shares corners with 4 Hg (Hg–S–Hg 102°) and 8 Zn. Through its 4 S, Zn shares corners with 8 Hg and 4 Zn (Zn–S–Zn 115°).", "Learned potentials relaxed some other structures of this formula and put them higher, and DFT didn't calculate them, so one may still be lower. The nearest is in space group R3m, and is estimated to lie about 20 meV per atom higher.", "The relaxed crystal is itself among the listed phases, one built by analogy.", "No moments survive from a start with parallel spins.", "The band gap is direct, at Γ.", "Without spin–orbit coupling, a narrow gap in r²SCAN of a compound of Sb, Te, Hg or Tl can be too wide as well as too narrow."]}, "run_times": {"relaxation_and_ground_state": ["The learned potential PET-MAD, first guess at the structure, which DFT may not use (4 atoms): 9 s on 4 vCPUs (Intel Xeon).", "r²SCAN single point, 4 runs (4 atoms): from 4 s (150 k-points) to 7 s (96 k-points, spin-polarised) on 4 vCPUs (AMD EPYC), summing to 22 s.", "r²SCAN relaxation (4 atoms, 192 k-points, 4 steps): 6 s on 4 vCPUs (AMD EPYC).", "r²SCAN single point with band energies, 2 runs (4 atoms, 256 k-points): 4 s (bands at 3 k-points) and 9 s (bands at 144 k-points) on 4 vCPUs (AMD EPYC).", "r²SCAN+SOC single point with band energies (4 atoms, 150 k-points, bands at 10 k-points): 7 s on 4 vCPUs (AMD EPYC).", "Together these used 3.8 vCPU-minutes."]}}